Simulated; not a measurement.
{"formula": "Co3Ga4", "space_group": "C2/m", "property": "relaxed structure and formation energy", "method": {"name": "r²SCAN", "program": "dft", "known_error": "On magnetic metals in our tests, it missed measured formation enthalpies by 0.08 eV per atom and volumes by 2% on average. Its competing phases and elements may have used any of our builds. Put on one zero, their energies agreed within 0.13 meV per atom in nine of ten, but about one magnetic run in fifty ended in another state."}, "notes": ["A learned potential took the relaxation's first steps, and DFT finished it. No distortion of lower symmetry was looked for, except any that an order of spins or orbitals brings, so the crystal may be unstable against one.", "The hull is built from a list of measured and predicted phases of these elements, in the same method. Most of those were relaxed by a learned potential and then loosely by DFT, which in a few left the potential's cell as it was.", "In our tests the cohesive energies of 22 transition metals missed by 0.4 eV per atom on average, and a compound carries its elements' errors in proportion.", "The states at the Fermi level are averaged over about 0.1 eV.", "A label such as Co1 counts that element's sites, in the structure's order.", "The formation energy is relative to ferromagnetic fcc Co (lower in r²SCAN than its usual form) and α-Ga.", "r²SCAN puts the magnetic metals Cr, Fe and Co too low in energy beside many of their compounds, so one that has been made can seem unstable, most of all where that element is among its competing phases. In our tests, the formation energies of CoSb, Co₂P, Zr₂Co, HfCo₂, FeGe, FeSi and Cr₃Si lay about 0.1 to 0.2 eV per atom above measured ones, but those of Pt's alloys with Cr or Fe (CrPt₃, FePt, FePt₃ and Fe₃Pt) lay about as far below.", "r²SCAN can give a metal moments that are too large, or that the real one lacks, and can choose the wrong order."], "values": {"formation_energy_eV_per_atom": -0.161, "energy_above_hull_meV_per_atom": 34, "cohesive_energy_eV_per_atom": 3.81, "band_gap_eV": 0.0, "states_at_fermi_level_per_eV_per_atom": 0.24, "unenhanced_sommerfeld_coefficient_mJ_per_K2_per_mol_of_atoms": 0.55, "density_g_per_cm3": 8.22, "volume_Å3_per_atom": 13.15, "magnetic_order": "ferromagnetic", "kind_of_order_is_decided_in_this_method": true, "net_moment_μB_per_formula_unit": 2.97, "dimensions_of_bonding": 3, "is_polar": false, "nearest_neighbours_Å": {"Co–Ga": 2.39, "Co–Co": 2.49}, "neighbours": {"Co1": "4 Co at 2.51 Å and 8 Ga (2 at 2.58, 4 at 2.60 and 2 at 2.65 Å)", "Co2": "8 Ga at 2.48 to 2.62 Å and 3 Co (1 at 2.49 and 2 at 2.69 Å)", "Co3": "7 Ga (2 at 2.39, 3 at 2.43 and 2 at 2.45 Å) and 4 Co (1 at 2.49, 1 at 2.83 and 2 at 2.86 Å)", "Co4": "7 Ga at 2.41 to 2.56 Å and 4 Co at 2.51 to 2.86 Å", "Ga1": "5 Co at 2.43 to 2.62 Å and 5 Ga (1 at 2.70, 2 at 2.86 and 2 at 2.98 Å)", "Ga2": "6 Co (2 at 2.41, 3 at 2.43 and 1 at 2.65 Å) and 6 Ga (2 at 2.89, 2 at 2.95 and 2 at 2.97 Å)", "Ga3": "6 Co at 2.39 to 2.60 Å and 7 Ga at 2.71 to 3.13 Å", "Ga4": "5 Co at 2.43 to 2.54 Å and 8 Ga at 2.63 to 3.14 Å"}, "lowest_mixture_of_other_formulas": [{"formula": "CoGa", "space_group": "Pm-3m", "share_of_atoms": 0.571, "formation_energy_eV_per_atom": -0.189, "structure_is_from": "the Materials Project"}, {"formula": "CoGa2", "space_group": "P4/mmm", "share_of_atoms": 0.429, "formation_energy_eV_per_atom": -0.204, "structure_is_by_analogy": true}], "energy_above_that_mixture_meV_per_atom": 34}, "structure": {"cell": {"a": 9.783, "b": 7.566, "c": 7.775, "beta": 106.39}, "sites": [["Co", "2a", 0, 0, 0], ["Co", "4i", 0.2287, 0, 0.6192], ["Co", "4i", 0.5077, 0, 0.3212], ["Co", "8j", 0.1429, 0.1971, 0.8568], ["Ga", "4i", 0.028, 0, 0.3398], ["Ga", "4i", 0.282, 0, 0.0865], ["Ga", "8j", 0.1058, 0.2933, 0.1559], ["Ga", "8j", 0.1488, 0.3122, 0.5642]], "relaxed_in": "r²SCAN", "before_relaxation": {"source": "a guess, made by putting other elements into another crystal's structure, and relaxing or resizing it with learned potentials", "space_group": "C2/m", "cell": {"a": 9.811, "b": 7.478, "c": 7.72, "beta": 105.94}, "sites": [["Co", "2a", 0, 0, 0], ["Co", "4i", 0.222, 0, 0.6171], ["Co", "4i", 0.4989, 0, 0.3221], ["Co", "8j", 0.1364, 0.1962, 0.8613], ["Ga", "4i", 0.0279, 0, 0.3452], ["Ga", "4i", 0.2828, 0, 0.0866], ["Ga", "8j", 0.1101, 0.3022, 0.1591], ["Ga", "8j", 0.1489, 0.311, 0.5591]]}}, "notes_on_the_results": {"notes": ["Another structure of this formula, one from Alexandria in space group R-3m, lies 1 meV per atom above the crystal, which counts as a tie, and its volume is about 3% smaller.", "The relaxed crystal is itself among the listed phases, one built by analogy with a form of Fe₃Ga₄."]}, "run_times": {"relaxation_and_ground_state": ["The learned potential PET-OMat, first guess at the structure, which DFT may not use (21 atoms): 12 s on 4 vCPUs (AMD EPYC).", "r²SCAN single point (21 atoms, 45 k-points, spin-polarised): 35 s on 4 vCPUs (AMD EPYC).", "r²SCAN single point, 39 runs: from 14 s (21 atoms, 192 k-points, light settings) to 85 s (42 atoms, 192 k-points, spin-polarised) on 16 vCPUs (AMD EPYC), summing to 30 min.", "r²SCAN relaxation, 3 runs (spin-polarised, 6 steps): from 60 s (21 atoms, 144 k-points) to 2.5 min (42 atoms, 192 k-points) on 16 vCPUs (AMD EPYC), summing to 5.4 min.", "r²SCAN single point with band energies (21 atoms, 384 k-points, bands at 236 k-points, spin-polarised): 2.0 min on 16 vCPUs (AMD EPYC).", "Together these used 10 vCPU-hours."]}}